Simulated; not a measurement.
{"formula": "N2TeSe2", "space_group": "C2/m", "property": "Bader charges", "method": {"name": "r²SCAN+rVV10, with Bader's analysis of the density", "program": "our DFT code", "known_error": "In our tests on over 100 crystals, our DFT code's and VASP's mean charges of an element differed by 0.01 e in the median, and by about 0.3 e at most, in perchlorates, where our DFT code's match a calculation with all the electrons."}, "notes": ["A Bader charge is not an oxidation state: in a salt it's usually smaller, and in an alloy it also counts how the atoms share the space.", "Our own script averages the atoms' charges, and gives any maximum of the density on a bond between two like atoms of a non-metal or metalloid to those atoms.", "The values leave out spin–orbit coupling.", "The remaining notes are on the crystal's structure and ground state.", "Without spin–orbit coupling, a narrow gap in r²SCAN+rVV10 of a compound of Sb, Te, Hg or Tl can be too wide as well as too narrow.", "With spin–orbit coupling a gap in r²SCAN+rVV10 is usually too narrow, so it needn't be nearer the real one than the gap without."], "caution": "The crystal's structure or ground state is in some doubt; see the notes after the results.", "values": {"mean_charges_e": {"N": -0.01, "Te": 0.91, "Se": -0.44}, "mean_basin_volumes_Å3": {"N": 18.9, "Te": 22.0, "Se": 33.7}}, "structure": {"cell": {"a": 6.804, "b": 3.933, "c": 10.705, "beta": 115.6}, "sites": [["N", "4i", 0.4481, 0.5, 0.5273], ["Te", "2a", 0, 0, 0], ["Se", "4i", 0.4502, 0, 0.1717]], "relaxed_in": "r²SCAN+rVV10", "starting_structure": "a calculated one from the Alexandria database"}, "ground_state": {"method": "r²SCAN+rVV10", "program": "our DFT code", "energy_above_hull_meV_per_atom": 33, "magnetic_order": "none"}, "notes_on_the_results": {"notes": ["The remaining notes are on the crystal's structure and ground state.", "The crystal's relaxation moved far from the starting structure."]}, "run_times": {"this_property": ["Our DFT code, r²SCAN+rVV10 single point with Bader charges (5 atoms, 288 k-points): 15 s on 4 vCPUs (AMD EPYC)."]}}